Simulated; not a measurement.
{"formula": "BaCaMgZn", "space_group": "F-43m", "property": "plasma frequency and Fermi velocity", "method": {"name": "r²SCAN", "program": "The DFT code and BoltzTraP2 26.3.1", "known_error": "In our tests on 28 metals, its plasma frequencies missed the measured ones by 13% in the median and were mostly too high, most of all in the magnets Fe and FeSn, at 1.7 and 2.6 times the measured."}, "notes": ["BoltzTraP2 interpolated the bands from 364 irreducible k-points. The sums over the Fermi surface are at 300 K, without spin–orbit coupling. The plasma frequency is Drude's, unscreened. All electrons are taken to have one mean free path λ, which isn't calculated. Correlations that make electrons heavier are left out."], "structure": {"cell": {"a": 8.055}, "sites": [["Ba", "4a", 0, 0, 0], ["Ca", "4b", 0.5, 0.5, 0.5], ["Mg", "4c", 0.25, 0.25, 0.25], ["Zn", "4d", 0.75, 0.75, 0.75]], "relaxed_in": "r²SCAN", "starting_structure": "a calculated one from the Alexandria database"}, "values": {"plasma_frequency_eV": 3.31, "rms_fermi_velocity_1e5_m_per_s": 4.08, "resistivity_times_mean_free_path_1e-16_ohm_m2": 20.3}, "ground_state": {"method": "r²SCAN", "program": "dft", "energy_above_hull_meV_per_atom": 107, "magnetic_order": "none"}, "notes_on_the_results": {"notes": ["On their own k-mesh, these sums have 0.82 states per eV and atom at the Fermi level."]}, "run_times": {"this_property": ["r²SCAN single point with band energies, 7 runs (4 atoms, 7×7×7 k-mesh): from 12 s (bands at 145 k-points) to 24 s (bands at 320 k-points) on 4 vCPUs (Intel Xeon), summing to 2.2 min.", "BoltzTraP2, band interpolation and Boltzmann transport, 4 runs (4 atoms, 4 bands): from 6 s (72 irreducible k-points) to 8 s (145 irreducible k-points) on 4 vCPUs (AMD EPYC), summing to 29 s.", "Together these used 11 vCPU-minutes."]}}